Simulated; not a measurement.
{"formula": "Hf6IrBi2", "space_group": "P-62m", "property": "Bader charges", "method": {"name": "r²SCAN, with Bader's analysis of the density", "program": "our DFT code", "known_error": "In our tests on over 100 crystals, our DFT code's and VASP's mean charges of an element differed by 0.01 e in the median, and by about 0.3 e at most, in perchlorates, where our DFT code's match a calculation with all the electrons."}, "notes": ["Sites are numbered by element in the order of the structure's list, and are given only where an element's atoms differ by 0.05 e or more.", "A Bader charge is not an oxidation state: in a salt it's usually smaller, and in an alloy it also counts how the atoms share the space.", "Our own script averages the atoms' charges, and gives any maximum of the density on a bond between two like atoms of a non-metal or metalloid to those atoms.", "Electrons between the atoms, as in an electride, count as an atom's unless the density has a maximum there.", "The values leave out spin–orbit coupling."], "values": {"mean_charges_e": {"Hf": 1.03, "Ir": -2.84, "Bi": -1.68}, "charges_of_unlike_sites_e": {"Hf1": 0.93, "Hf2": 1.14}, "mean_basin_volumes_Å3": {"Hf": 17.9, "Ir": 27.6, "Bi": 30.9}}, "structure": {"cell": {"a": 7.893, "c": 3.648}, "sites": [["Hf", "3f", 0.3936, 0, 0], ["Hf", "3g", 0.7546, 0, 0.5], ["Ir", "1a", 0, 0, 0], ["Bi", "2d", "1/3", "2/3", 0.5]], "relaxed_in": "r²SCAN", "starting_structure": "a calculated one from the Open Quantum Materials Database"}, "ground_state": {"method": "r²SCAN", "program": "our DFT code", "energy_above_hull_meV_per_atom": 0, "magnetic_order": "none"}, "run_times": {"this_property": ["Our DFT code, r²SCAN single point with Bader charges (9 atoms, 686 k-points): 65 s on 4 vCPUs (AMD EPYC)."]}}